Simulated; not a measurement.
{"formula": "C10H12N4O5S", "space_group": "P1", "property": "spin–orbit splittings at the band edges", "method": {"name": "r²SCAN with spin–orbit coupling", "program": "dft", "known_error": "In our tests on 11 semiconductors with no atom heavier than tellurium, r²SCAN's split-off energies were typically 5% under the measured ones (in Carrier and Wei, arXiv:cond-mat/0403409), while its gaps are usually too narrow, and its spin splittings have had only one test against measurement (Sakano et al., arXiv:1205.3005)."}, "notes": ["The bands, and so the gap, were made self-consistent with spin–orbit coupling, with no atom moved.", "Coordinates of k are in the reciprocal axes of the conventional cell.", "The remaining notes are on the crystal's structure and ground state.", "In a crystal of molecules, the gap in r²SCAN+rVV10 was typically 35 to 45% narrower than by G₀W₀ in our tests."], "structure": {"cell": {"a": 5.15, "b": 7.134, "c": 8.774, "alpha": 110.72, "beta": 96.67, "gamma": 99.23}, "sites": [["C", "1a", 0, 0, 0], ["C", "1a", 0.0089, 0.8772, 0.546], ["C", "1a", 0.0199, 0.1002, 0.5761], ["C", "1a", 0.0502, 0.2895, 0.2551], ["C", "1a", 0.0657, 0.7238, 0.7418], ["C", "1a", 0.1162, 0.1026, 0.1671], ["C", "1a", 0.3089, 0.8039, 0.0244], ["C", "1a", 0.73, 0.7622, 0.5415], ["C", "1a", 0.7411, 0.2261, 0.0029], ["C", "1a", 0.7757, 0.6379, 0.6499], ["H", "1a", 0.0751, 0.8022, 0.4293], ["H", "1a", 0.1771, 0.6028, 0.7274], ["H", "1a", 0.2764, 0.2994, 0.535], ["H", "1a", 0.4329, 0.567, 0.3765], ["H", "1a", 0.4773, 0.2151, 0.8077], ["H", "1a", 0.5205, 0.4341, 0.9833], ["H", "1a", 0.6046, 0.8695, 0.5934], ["H", "1a", 0.6361, 0.6471, 0.735], ["H", "1a", 0.7554, 0.4774, 0.5696], ["H", "1a", 0.7793, 0.4645, 0.2332], ["H", "1a", 0.8873, 0.108, 0.4723], ["H", "1a", 0.9443, 0.1713, 0.6901], ["O", "1a", 0.1518, 0.412, 0.4012], ["O", "1a", 0.1878, 0.8642, 0.6778], ["O", "1a", 0.2878, 0.2026, 0.5902], ["O", "1a", 0.4369, 0.6711, 0.98], ["O", "1a", 0.6094, 0.6383, 0.3726], ["N", "1a", 0.1042, 0.8321, 0.9228], ["N", "1a", 0.5503, 0.2896, 0.9312], ["N", "1a", 0.8149, 0.0551, 0.9164], ["N", "1a", 0.8556, 0.342, 0.1649], ["S", "1a", 0.3583, 0.9867, 0.2295]], "relaxed_in": "r²SCAN+rVV10", "starting_structure": "a measured one from the Crystallography Open Database"}, "values": {"r²SCAN_gap_without_the_coupling_eV": 3.4, "r²SCAN_gap_with_the_coupling_eV": 3.4, "valence_top_at": "zone-boundary point k = (0, 0.5, −0.5)", "conduction_bottom_at": "near k = (0.5, −0.46, 0)", "valence_spin_splitting_meV": 0, "valence_spin_splitting_coefficient_α_eV_Å": "under 0.05", "conduction_spin_splitting_meV": 0, "conduction_spin_splitting_coefficient_α_eV_Å": "under 0.05"}, "ground_state": {"method": "r²SCAN+rVV10", "program": "dft", "energy_above_hull_meV_per_atom": 192, "magnetic_order": "none"}, "notes_on_the_results": {"notes": ["Without the coupling, neither edge is a threefold level that lies clear of the other bands, so no split-off energy is given.", "Spins at the valence edge: the band's two branches lie within 1 meV of each other. Near the zone-boundary point k = (0, 0.5, −0.5) they have no splitting that is linear in k, or one with a coefficient under 0.05 eV Å.", "Spins at the conduction edge: the band's two branches lie within 1 meV of each other. Near the zone-boundary point k = (0.5, −0.5, 0) they have no splitting that is linear in k, or one with a coefficient under 0.05 eV Å."]}, "run_times": {"this_property": ["r²SCAN single point, 2 runs (32 atoms): 7 s (45 k-points) and 19 s (140 k-points) on 16 vCPUs (AMD EPYC).", "r²SCAN single point with band energies, 3 runs (32 atoms, 45 k-points): from 9 s (bands at 15 k-points) to 17 s (bands at 150 k-points) on 16 vCPUs (AMD EPYC), summing to 41 s.", "r²SCAN+SOC single point with band energies (32 atoms, 45 k-points, with a search for the band edges over many further k-points): 59 s on 16 vCPUs (AMD EPYC).", "Together these used 34 vCPU-minutes."]}}